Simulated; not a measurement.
{"formula": "CsPb3Br7", "space_group": "C2/m", "property": "spin–orbit splittings at the band edges", "method": {"name": "r²SCAN with spin–orbit coupling", "program": "dft", "known_error": "In our tests on 11 semiconductors with no atom heavier than tellurium, r²SCAN's split-off energies were typically 5% under the measured ones (in Carrier and Wei, arXiv:cond-mat/0403409), while its gaps are usually too narrow, and its spin splittings have had only one test against measurement (Sakano et al., arXiv:1205.3005)."}, "notes": ["The bands, and so the gap, were made self-consistent with spin–orbit coupling, with no atom moved.", "The crystal has an inversion, which with time reversal keeps every level twofold, so no band's spins are split.", "Coordinates of k are in the reciprocal axes of the conventional cell.", "The remaining notes are on the crystal's structure and ground state.", "Without spin–orbit coupling, the gap in r²SCAN+rVV10 of a halide of Tl or Pb is typically about 10% too narrow.", "With spin–orbit coupling a gap in r²SCAN+rVV10 is usually too narrow, so it needn't be nearer the real one than the gap without."], "values": {"r²SCAN_gap_without_the_coupling_eV": 2.9, "r²SCAN_gap_with_the_coupling_eV": 2.4, "valence_top_at": "near k = (0.21, 0.79, −0.17)", "conduction_bottom_at": "zone-boundary point k = (0.5, 0.5, 0)", "valence_spin_splitting_meV": 0, "valence_spin_splitting_coefficient_α_eV_Å": 0, "conduction_spin_splitting_meV": 0, "conduction_spin_splitting_coefficient_α_eV_Å": 0}, "structure": {"cell": {"a": 9.438, "b": 11.027, "c": 7.437, "beta": 104.06}, "sites": [["Cs", "2a", 0, 0, 0], ["Pb", "2b", 0, 0.5, 0], ["Pb", "4h", 0, 0.2728, 0.5], ["Br", "2c", 0, 0, 0.5], ["Br", "4i", 0.3453, 0, 0.3062], ["Br", "8j", 0.1847, 0.2985, 0.2178]], "relaxed_in": "r²SCAN+rVV10", "starting_structure": "a calculated one from the Alexandria database"}, "ground_state": {"method": "r²SCAN+rVV10", "program": "dft", "energy_above_hull_meV_per_atom": 44, "magnetic_order": "none"}, "notes_on_the_results": {"notes": ["Without the coupling, neither edge is a threefold level that lies clear of the other bands, so no split-off energy is given."]}, "run_times": {"this_property": ["r²SCAN single point, 2 runs (11 atoms): 12 s (24 k-points) and 28 s (5×5×5 k-mesh) on 4 vCPUs (Intel Xeon).", "r²SCAN single point with band energies, 2 runs (11 atoms, 24 k-points): 11 s (bands at 74 k-points) and 12 s (bands at 58 k-points) on 16 vCPUs (Intel Xeon).", "r²SCAN single point with band energies (11 atoms, 24 k-points, bands at 44 k-points): 31 s on 4 vCPUs (Intel Xeon).", "r²SCAN+SOC single point with band energies (11 atoms, 24 k-points, with a search for the band edges over many further k-points): 21 s on 16 vCPUs (Intel Xeon).", "Together these used 16 vCPU-minutes."]}}